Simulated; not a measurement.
{"formula": "NiTiO3", "space_group": "R-3", "property": "core-level binding energy in X-ray photoemission", "of": {"line": "O 1s"}, "method": {"name": "r²SCAN+U (U = 2.4 eV on Ni and 1.4 eV on Ti) without the valence electrons' spin–orbit coupling, with a core electron taken out of one atom in a supercell of 80 atoms, and the valence electrons relaxed (ΔSCF)", "program": "dft", "known_error": "We have set no line with a U against a measurement. Without one, r²SCAN's own energies in crystals with a gap were usually too high, by up to 1.3 eV for a 1s line and 3.8 for others."}, "notes": ["The spins were started in the crystal's antiferromagnetic order.", "Counted from the valence band's top, an energy tells as much of that top as of the atom's charge, and a spectrum that is counted from the Fermi level would lie higher.", "The energies are the calculation's own, with no measured line to set their scale. In the supercell, the DFT code's search for a lower state of the electrons was off. Satellites, vibrations and surfaces are left out.", "The remaining notes are on the crystal's structure and ground state.", "In our tests on oxides of divalent Mn or Ni, the gap in r²SCAN with a U was mostly too narrow, by up to 1.8 eV.", "r²SCAN+U can choose the wrong magnetic order, or give one to a crystal that really has none."], "structure": {"cell": {"a": 5.042, "c": 13.798}, "sites": [["Ni", "6c", 0, 0, 0.1496], ["Ti", "6c", 0, 0, 0.356], ["O", "18f", 0.0157, 0.7015, 0.2533]], "relaxed_in": "r²SCAN+U (U = 2.4 eV on Ni and 1.4 eV on Ti)", "starting_structure": "a measured one from the Crystallography Open Database"}, "values": {"binding_energy_from_the_valence_band_top_eV": 528.06, "counted_from": "the valence band's top"}, "ground_state": {"method": "r²SCAN+U", "program": "dft", "energy_above_hull_meV_per_atom": 0, "magnetic_order": "antiferromagnetic"}, "notes_on_the_results": {"notes": ["The same calculation in plain r²SCAN gives 528.56 eV.", "The hole leaves the supercell charged. The DFT code adds 0.37 eV for its periodic images, with the electrons' permittivity of 5.4 to 6.3 that it gives in PBEsol+U."]}, "run_times": {"this_property": ["r²SCAN+U single point (20 atoms, 36 k-points, spin-polarised): 10 s on 4 vCPUs (AMD EPYC).", "PBEsol+U DFPT permittivity and Born charges with their ground state (20 atoms, 49 k-points, 128-point k-mesh for the field's response in a reduced basis, spin-polarised): 3.4 min on 16 vCPUs (AMD EPYC).", "pydefect, image-charge correction: 1 s on 4 vCPUs (AMD EPYC).", "r²SCAN+U ΔSCF core-level binding energy from a ground state and a core-hole run (80 atoms, 9 k-points, spin-polarised): 3.8 min on 16 vCPUs (AMD EPYC).", "r²SCAN single point (20 atoms, 36 k-points, spin-polarised): 10 s on 4 vCPUs (AMD EPYC).", "r²SCAN ΔSCF core-level binding energy from a ground state and a core-hole run (80 atoms, 9 k-points, spin-polarised): 4.0 min on 16 vCPUs (AMD EPYC).", "Together these used 3.0 vCPU-hours."]}}